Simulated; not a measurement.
{"property": "core-level binding energies and their shifts (XPS)", "surface": "Ru(0001), with a quarter layer of O in hcp hollows (2×2)", "species": "CH3 (methyl radical), adsorbed whole. Its C is bonded to 3 Ru of the surface; 1 of its H is bonded to 1 Ru of the surface.", "structure_from": "r²SCAN+rVV10 in our DFT code relaxed it, after a search with a learned potential. It's the lowest structure found in which the adsorbate stays whole, and its reactions, which may lead lower, weren't searched for. In that functional it lies at -2.02 eV from the clean slab and the free adsorbate.", "series": ["Core levels after adsorption of CHx on Ru(0001), with a quarter layer of O in hcp hollows (2×2), changing the number of H", "Core levels after adsorption of the radicals CH3, NH2, OH and F on Ru(0001), with a quarter layer of O in hcp hollows (2×2), changing the element", "Core levels after adsorption of CH3 on the metals, nitrides and oxides that meet in selective deposition, changing the surface", "Core levels after adsorption of CH3 on Ru(0001), changing how the surface is ended"], "slab": "The slab was cut from the bulk crystal, with 4 atomic layers. The lowest 2 are held at the bulk's places. Here its cell has 64 Ru, 4 O, C and 3 H in all, on 1.01 nm², which makes 0.99 of the added species per nm².", "definition": "A binding energy is the energy that takes one electron out of that atom's core shell, with the other electrons relaxed and the nuclei held, as in the main line of an X-ray photoelectron spectrum (XPS). It counts from the Fermi level. For a shift from a gas, the clean face's work function is added. A shift is this line less the other, so that a positive one is a higher binding energy. Its initial-state part is the change in the depth of the shell's Kohn–Sham level without a hole, and its final-state part is the rest, which is negative where the hole is better screened. Satellites, multiplets and vibrations are left out.", "method": "Plane-wave PAW DFT in VASP 6.6.1, in r²SCAN, RPBE and PBEsol, all on that one structure, with a cutoff of 450 eV, real-space projectors, Gaussian smearing of 0.15 eV, a shifted 3×3 mesh, and the Coulomb kernel cut off across the vacuum. The PAW files are Ru, O, C and H. Each energy is the difference of two self-consistent total energies, with and without the hole (ΔSCF). The hole is spherical and has no spin, and the rest of the core is frozen. The runs have no spin. The electron goes to the Fermi level. Our own classical correction, for a charge and its mirror image with the calculated dipole, takes out the repulsion of the hole's periodic images. Charges are Bader's, from critic2, and count the hole's own. They're only a rough guide to a shift, since a hole makes its atom's basin swell, and the border between two atoms of one element moves easily. So a species' gain of Bader electrons overstates what the hole draws from the slab, most of all where its atom is bonded to the surface. A bond here is a distance within about 0.4 Å of the sum of two covalent radii.", "scale": "The calculation gives only differences, so each functional is made to match one measured line of each element, which no shift depends on: C 1s at 290.84 eV in CH4 gas (as given by Wang and Chong, 2025); Ru 3d5/2 at 280 eV from the Fermi level in ruthenium (as given by the X-Ray Data Booklet).", "known_errors": "Our lab check was on faces of metals, clean and with atoms or small molecules. r²SCAN missed 19 measured shifts of the substrate's own top atoms by 0.07 eV on average, or 20% of their mean size (RPBE by 0.06 eV and PBEsol by 0.06 eV), and by 0.1 at most, and had the right sign in 15 of the 15 of 0.2 eV or more. It missed 34 binding energies by 0.20 eV on average, or 0.05% (RPBE by 0.26 eV and PBEsol by 0.27 eV), and by 0.7 at most. In a change of those from one species or surface to another it missed by 0.29 eV, or 23% of the changes' mean size. That met our own marks. On the molecules by which we chose the PAW files, r²SCAN's shifts differed on average from those of all-electron PySCF, whose whole core relaxes, by 0.05 eV for C (1%; 10 molecules; 0.03 eV in the final-state part alone) and 0.34 eV for Ru (5%; 3 molecules; 0.07 eV in the final-state part alone). In tests on Al, Cu or Ru, a line moved by 0.02 eV on average and 0.07 at most with the holes twice as far apart, at the same coverage (6 holes, in PBEsol); by 0.01 eV on average and 0.02 at most with a finer k-mesh (6 holes, in PBEsol); by 0.04 eV on average and 0.14 at most with a cutoff of 600 eV and exact projectors (6 holes, in r²SCAN). At the top of a tall species the holes' distance moved one by 0.11 eV. No thicker slab of a metal was tested. No shift of a surface species from a free molecule was checked against measurements, and such a one also has the error of the face's vacuum level. The lines are for this coverage, and include the field of the species in the other cells. In three PBEsol tests outside metals, a quarter of the coverage moved a line by 0.14 to 0.37 eV, or 14 to 27% of the species' change to the vacuum level. A line also depends on its structure: bonds 0.02 Å shorter moved one molecule's Hf 4f by 0.22 eV.", "substrate": {"about": "Its own lines are of a hole in a supercell of 96 atoms of the bulk crystal, at the slab's calculated lattice. The scales' crystals have lattices of their own, so even a pure metal's line can differ a little from the one that sets its scale.", "binding_energy_eV": {"Ru 3d5/2": {"r²SCAN": 279.99, "RPBE": 280.0, "PBEsol": 279.99}}, "clean_face's_work_function_eV": {"r²SCAN": 5.21, "RPBE": 5.02, "PBEsol": 5.3}, "work_function_with_the_species_in_r²SCAN_eV": 4.88}, "lines": [{"line": "C 1s", "atom": "C1", "which_is": "C in CH3, bonded to 3 H, and to 3 Ru of the surface", "atoms_like_it_with_itself": 1, "bond_lengths_ang": {"H": [1.1, 1.1, 1.14], "surface Ru": [2.29, 2.33, 2.34]}, "height_over_the_clean_face's_outermost_heavy_atom_ang": 0.6, "binding_energy_eV": {"r²SCAN": 283.85, "RPBE": 283.95, "PBEsol": 284.01}, "shifts": [{"from": "free CH4's C bonded to 4 H", "eV": {"r²SCAN": -1.78, "RPBE": -1.87, "PBEsol": -1.52}, "initial-state_part_in_r²SCAN_eV": 2.42, "final-state_part_in_r²SCAN_eV": -4.2}], "in_r²SCAN": {"bader_charge_without_and_with_the_hole_e": [-0.43, -1.17], "species'_gain_of_bader_electrons_with_the_hole": 0.68, "correction_for_the_hole's_images_already_included_eV": -0.01}}, {"line": "Ru 3d5/2", "atom": "Ru2", "which_is": "surface Ru bonded to H and 9 Ru, and to C of the species", "atoms_like_it_with_itself": 1, "bond_lengths_ang": {"H": [2.0], "Ru": "2.58 to 2.72", "species C": [2.33]}, "height_over_the_clean_face's_outermost_heavy_atom_ang": -1.2, "binding_energy_eV": {"r²SCAN": 279.63, "RPBE": 279.65, "PBEsol": 279.67}, "shifts": [{"from": "the substrate's own line", "eV": {"r²SCAN": -0.37, "RPBE": -0.34, "PBEsol": -0.32}, "initial-state_part_in_r²SCAN_eV": -0.32, "final-state_part_in_r²SCAN_eV": -0.05}], "in_r²SCAN": {"bader_charge_without_and_with_the_hole_e": [0.08, -0.21], "correction_for_the_hole's_images_already_included_eV": 0.0}}, {"line": "Ru 3d5/2", "atom": "Ru3", "which_is": "surface Ru bonded to O and 9 Ru, and to C of the species", "atoms_like_it_with_itself": 2, "bond_lengths_ang": {"O": [2.05], "Ru": "2.55 to 2.87", "species C": [2.29]}, "height_over_the_clean_face's_outermost_heavy_atom_ang": -1.1, "binding_energy_eV": {"r²SCAN": 280.15, "RPBE": 280.13, "PBEsol": 280.14}, "shifts": [{"from": "the substrate's own line", "eV": {"r²SCAN": 0.15, "RPBE": 0.13, "PBEsol": 0.14}, "initial-state_part_in_r²SCAN_eV": 0.21, "final-state_part_in_r²SCAN_eV": -0.06}], "in_r²SCAN": {"bader_charge_without_and_with_the_hole_e": [0.3, -0.01], "correction_for_the_hole's_images_already_included_eV": 0.0}}], "agreement_of_the_functionals": {"shifts_whose_sign_they_agree_on": 3, "shifts_whose_sign_they_disagree_on": 0, "their_mean_span": "0.14 eV, or 18% of the shifts' mean size"}, "clean_face's_top_atoms'_binding_energies_in_r²SCAN_eV": ["Ru bonded to O and 9 Ru, 1.1 Å deep: 280.10", "Ru bonded to 9 Ru, 1.2 Å deep: 279.49", "Ru bonded to 12 Ru, 3.2 Å deep: 280.20"], "structure": {"about": "In Å, with z along the outward normal. The atoms with lines are numbered, and the rest of the species and the slab's nearest atoms follow.", "cell_ang": [[10.788, 0.0, 0.0], [-5.394, 9.343, 0.0], [0.0, 0.0, 19.0]], "atoms": ["C1 0.00 0.00 0.00", "Ru2 -1.28 -0.70 -1.82", "Ru3 1.40 -0.63 -1.69", "H -0.12 0.96 0.52", "H -0.99 -0.54 0.16", "H 0.73 -0.58 0.57", "O 1.44 -2.37 -0.63", "O -1.36 2.47 -0.63", "Ru 0.14 1.59 -1.71", "Ru 0.09 0.08 -3.86", "Ru -1.29 -2.30 -3.84", "Ru -2.66 0.08 -3.85", "Ru 2.70 1.59 -1.77", "Ru 2.73 0.07 -3.85", "Ru 4.09 -0.71 -1.86", "Ru -2.56 -3.09 -1.76", "Ru -3.99 -0.63 -1.76", "Ru -2.73 1.59 -1.77", "Ru -0.02 -3.11 -1.77", "Ru 1.42 -2.27 -3.90", "Ru 2.85 -3.10 -1.77", "O -3.98 -2.27 -0.62"]}, "run_times": ["the ground state of a slab in VASP, in PBEsol and then RPBE and then r²SCAN (72 atoms): 1,328 s on 16 vCPUs (Intel Xeon).", "a core hole of a slab in VASP, in PBEsol and then RPBE and then r²SCAN, 3 runs (72 atoms): 1,002 to 1,811 s each on 16 vCPUs (AMD EPYC)."]}